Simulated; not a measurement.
{"formula": "KLiFe2Br8", "space_group": "P-3", "property": "refractive index and optical absorption", "method": {"name": "r²SCAN+U+rVV10 by independent particles, moved to HSE06's gap, without excitons, local fields, phonons or spin–orbit coupling", "program": "dft", "known_error": "We have no test on magnets, and in our tests on 54 other crystals with direct gaps over 1.2 eV, it missed the refractive index measured below the gap by 3% on average."}, "notes": ["In a magnet one shift for all transitions is crude, and those within an ion's own shell, which colour many such crystals, are missing. Its magnetic order, with its orbitals, has less symmetry than the given structure, and so adds to any difference between polarisations. Domains, or warmth, would average that part out.", "The onsets share the error of HSE06's gap. In our tests on 44 magnetic insulators of 3d metals, HSE06 missed the measured gap, mostly an edge of absorption, by 0.7 eV on average, and was usually too wide.", "The remaining notes are on the crystal's structure and ground state.", "In our tests on five chlorides and bromides, the gap in r²SCAN with a U was up to 1.5 eV too narrow.", "r²SCAN+U+rVV10 can choose the wrong magnetic order, or give one to a crystal that really has none."], "caution": "Some of these results are doubtful; see the notes after them.", "structure": {"cell": {"a": 6.629, "c": 9.371}, "sites": [["K", "1a", 0, 0, 0], ["Li", "1b", 0, 0, 0.5], ["Fe", "2d", "1/3", "2/3", 0.2534], ["Br", "2d", "1/3", "2/3", 0.0031], ["Br", "6g", -0.0045, 0.324, 0.326]], "relaxed_in": "r²SCAN+U+rVV10 (U = 2.5 eV on Fe)", "starting_structure": "a calculated one from the Alexandria database"}, "values": {"refractive_index_at_long_wavelengths": 1.94, "electronic_permittivity": 3.76, "refractive_index_at_589_nm": 2.06, "refractive_index_at_589_nm_by_polarisation": {"across c": 2.06, "along c": 2.05}, "birefringence_at_long_wavelengths": 0.013, "birefringence_at_589_nm": 0.014, "abbe_number": 7.9, "onset_of_direct_absorption_at_1_per_μm_eV": 3.08, "onset_above_band_gap_eV": 0.07, "onset_of_direct_absorption_at_10_per_μm_eV": 3.19, "direct_absorption_at_589_nm_per_μm": 0, "efficiency_of_an_ideal_solar_cell_0.5_μm_thick_by_direct_absorption_percent": 3.8}, "ground_state": {"method": "r²SCAN+U+rVV10", "program": "dft", "energy_above_hull_meV_per_atom": 21, "magnetic_order": "antiferromagnetic"}, "notes_on_the_results": {"notes": ["Every transition is moved up by 0.80 eV, which makes the least direct gap 3.02 eV, as in HSE06. That is also its band gap, to within 0.02 eV.", "The transition across r²SCAN+U+rVV10's least direct gap is weak: its Kane energy 2|p|²/m is 0.01 eV, as a mean over polarisations. That is summed over the 3 transitions within about 0.03 eV of the lowest. No transition at that point up to 3.0 eV higher has a mean Kane energy of 1 eV.", "The polarisations' onsets lie close together: their spread, from where one reaches 1 per μm to where all do, is 0.02 eV.", "Up to 10 eV, the mean ε₂, smoothed by 0.1 eV, has peaks of 4.8 at 3.5 eV, 3.0 at 6.5 eV and 4.8 at 9.2 eV.", "Sunlight (AM1.5G) offers 1.8 mA/cm² above the band gap of 3.00 eV, of which a film 500 nm thick on a mirror, with no reflection at its front, absorbs 1.5. With only the radiative loss of a perfect absorber with that gap, a film's efficiency would be 3.8%.", "The order of its spins splits polarisations that the given structure makes alike, so the spread of the onsets is unsure, and the birefringence may owe something to that order."]}, "run_times": {"this_property": ["HSE06 single point with band energies (24 atoms, 12 k-points, bands at 5 k-points, spin-polarised): 2.2 min on 32 vCPUs (Intel Xeon).", "r²SCAN+U+rVV10 single point with independent-particle optics (24 atoms, 72 k-points, 245 bands, k·p interpolation between the k-points, spin-polarised): 4.1 min on 16 vCPUs (Intel Xeon).", "r²SCAN+U+rVV10 single point with independent-particle optics (24 atoms, 72 k-points, 1 k-point for the optics, 65 empty bands, spin-polarised): 2.1 min on 16 vCPUs (Intel Xeon).", "Together these used 2.8 vCPU-hours."]}}